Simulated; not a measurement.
{"formula": "C16H22N8O", "space_group": "C2", "property": "orbital make-up of the electronic states", "method": {"name": "r²SCAN+rVV10, with Löwdin's projections of the states", "program": "our DFT code", "known_error": "In our tests on 61 crystals, our DFT code and VASP agreed within 0.05 eV on a centre and 1 point on a share nine times in ten, but another choice of orbitals often changes a share by 10 to 60% of itself, and typically moves a centre by 0.1 eV, or by 0.3 for an early metal's d and 0.7 for a metal's p."}, "notes": ["Our DFT code projects the states on free atoms' orbitals, made orthogonal by Löwdin's method, and our own script averages over energy, so counts and shares are approximate.", "A shell's centre is the mean energy of the middle 80% of its filled states, over all its element's atoms, and its marks are the means around their 10% and 90% points. Its count includes its share of the bonds, so a formally empty shell has one too.", "Energies are from the valence-band top, and states are counted down to −12 eV. A shell may have gaps between its marks, so its centre is a mean and needn't be a level. Weight in a distant band can pull a mark far out, and the centre too.", "The shares of the highest filled and the lowest empty state are means over any states that are degenerate with them. Those within 0.3 eV can differ, since a flatter band nearby can outweigh that state.", "The rest of the states lies in shells that aren't named, such as most elements' outer s, or in no orbital, as between the atoms.", "The remaining notes are on the crystal's structure and ground state.", "In a crystal of molecules, the gap in r²SCAN+rVV10 was typically 35 to 45% narrower than by G₀W₀ in our tests."], "caution": "Some of these results are doubtful; see the notes after them.", "structure": {"cell": {"a": 16.031, "b": 7.576, "c": 7.992, "beta": 118.37}, "sites": [["C", "4c", 0.0947, 0, 0.7516], ["C", "4c", 0.1253, 0.7228, 0.2393], ["C", "4c", 0.1561, 0.5115, 0.8335], ["C", "4c", 0.1705, 0.6738, 0.4439], ["C", "4c", 0.176, 0.0305, 0.946], ["C", "4c", 0.2322, 0.4858, 0.0151], ["C", "4c", 0.2279, 0.1211, 0.2525], ["C", "4c", 0.2336, 0.1858, 0.4208], ["H", "4c", 0.0131, 0.5235, 0.65], ["H", "4c", 0.0441, 0.4212, 0.8664], ["H", "4c", 0.0551, 0.2114, 0.0348], ["H", "4c", 0.0426, 0.1059, 0.7131], ["H", "4c", 0.0589, 0.8759, 0.7483], ["H", "4c", 0.0795, 0.6167, 0.1509], ["H", "4c", 0.082, 0.8416, 0.2107], ["H", "4c", 0.1186, 0.99, 0.6449], ["H", "4c", 0.1789, 0.7489, 0.1955], ["H", "4c", 0.1757, 0.2346, 0.4407], ["H", "4c", 0.2184, 0.4355, 0.1261], ["O", "2a", 0, 0.292, 0], ["N", "4c", 0.0653, 0.4793, 0.7775], ["N", "4c", 0.1171, 0.6082, 0.5176], ["N", "4c", 0.1556, 0.0989, 0.0766], ["N", "4c", 0.1798, 0.5771, 0.7025]], "relaxed_in": "r²SCAN+rVV10", "starting_structure": "a measured one from the Crystallography Open Database"}, "values": {"filled_shells": {"C 2p": {"electrons_per_atom": 2.7, "centre_eV": -5.29, "lower_mark_eV": -9.2, "upper_mark_eV": -1.4}, "H 1s": {"electrons_per_atom": 0.6, "centre_eV": -6.04, "lower_mark_eV": -9.9, "upper_mark_eV": -3.8}, "O 2p": {"electrons_per_atom": 5.1, "centre_eV": -4.04, "lower_mark_eV": -8.1, "upper_mark_eV": -1.9}, "N 2p": {"electrons_per_atom": 3.6, "centre_eV": -5.19, "lower_mark_eV": -10.3, "upper_mark_eV": -1.0}}, "shares_within_0.3_eV_of_the_valence_band_top_percent": {"N 2p": 50, "C 2p": 48, "the rest": 1}, "shares_within_0.3_eV_of_the_conduction_band_bottom_percent": {"C 2p": 57, "N 2p": 32, "H 1s": 6, "the rest": 5}, "shares_of_the_highest_filled_state_percent": {"C 2p": 53, "N 2p": 45, "the rest": 1}, "shares_of_the_lowest_empty_state_percent": {"C 2p": 57, "N 2p": 31, "H 1s": 7, "the rest": 6}}, "ground_state": {"method": "r²SCAN+rVV10", "program": "our DFT code", "energy_above_hull_meV_per_atom": 156, "magnetic_order": "none"}, "notes_on_the_results": {"notes": ["What a shell has below the lowest energy that is counted, as in the 2s bands of N, O and F, is left out, so its count can be short. That limit may run through a band here, so the marks and centres of N 2p may depend on it.", "The remaining notes are on the crystal's structure and ground state.", "Its volume ends 6% smaller than in the measured structure from which it began. The calculation leaves out thermal and zero-point expansion."]}, "run_times": {"this_property": ["Our DFT code, r²SCAN+rVV10 single point with density of states (47 atoms, 4×4×4 k-mesh, 648-point k-mesh for the density of states): 2.5 min on 16 vCPUs (AMD EPYC)."]}}